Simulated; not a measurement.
{"material": "amorphous Fe₄₈Y₁₉Co₁₇Ga₁₆", "nominal_atomic_percent": {"Co": 17.0, "Fe": 48.0, "Ga": 16.0, "Y": 19.0}, "how_its_cells_were_made": "The learned potential PET-OMat-S 1.0 cooled 4 melts of about 100 atoms (starting temperature 1600 to 1700 K) at 12 to 14 K/ps, with its pressure corrected to DFT's, to 45% of their starting temperature, and then to 300 K in a few ps. VASP, in r²SCAN at one k-point, with collinear spin from a ferromagnetic start, then relaxed each glass's atoms and volume at 0 K. So fast a quench leaves more disorder than a real glass has, and the composition may really crystallise or unmix.", "cell": "Number 1 of 4. One cell's values scatter about the glass's.", "atoms_in_the_cell": {"Co": 17, "Fe": 48, "Ga": 16, "Y": 19}, "structure": {"method": "A learned potential's quench, relaxed in r²SCAN by VASP.", "cubic_cell_side_angstrom": 11.644, "positions_angstrom": {"Co": [[2.92, 6.28, 0.14], [4.88, 7.08, 1.48], [7.83, 6.07, 9.12], [8.03, 0.73, 0.72], [1.57, 3.67, 7.18], [0.5, 6.0, 10.86], [2.89, 5.07, 5.89], [5.27, 1.75, 6.97], [1.59, 8.24, 4.9], [10.0, 9.65, 8.29], [9.52, 0.08, 2.71], [8.12, 3.4, 0.59], [6.83, 8.34, 2.63], [4.69, 8.69, 7.56], [9.46, 1.74, 10.31], [10.5, 0.75, 7.36], [11.62, 7.21, 8.78]], "Fe": [[3.95, 8.81, 3.35], [2.99, 3.41, 1.8], [9.54, 7.22, 7.78], [6.48, 3.15, 8.42], [5.56, 9.83, 9.42], [4.22, 8.13, 10.8], [1.27, 4.92, 1.09], [10.04, 2.04, 1.19], [1.75, 8.1, 10.7], [4.57, 11.56, 3.74], [2.32, 0.95, 0.46], [0.71, 9.45, 9.09], [9.42, 1.57, 5.46], [3.65, 10.56, 11.26], [1.37, 9.32, 2.82], [10.0, 5.75, 9.79], [8.32, 10.05, 1.22], [2.57, 10.6, 4.45], [10.76, 9.67, 2.01], [8.64, 5.68, 0.04], [1.03, 10.31, 0.13], [0.17, 1.39, 11.19], [5.57, 6.63, 3.74], [10.77, 3.67, 10.97], [5.23, 9.76, 1.53], [2.96, 8.56, 1.15], [2.54, 9.52, 6.64], [11.12, 7.96, 3.8], [6.25, 0.69, 5.17], [6.24, 11.07, 11.38], [8.24, 3.9, 10.04], [10.95, 2.03, 3.53], [10.8, 11.42, 9.61], [1.67, 0.14, 9.77], [8.37, 11.32, 4.79], [6.87, 11.06, 2.83], [7.25, 5.91, 1.99], [8.85, 9.36, 3.6], [6.97, 4.7, 4.07], [0.81, 11.11, 7.58], [11.56, 2.49, 5.97], [0.41, 0.26, 2.0], [3.07, 9.88, 9.02], [2.43, 1.32, 3.13], [0.33, 2.03, 8.66], [10.24, 11.35, 0.33], [0.74, 2.67, 1.58], [3.0, 10.87, 1.99]], "Ga": [[6.92, 1.87, 10.56], [5.58, 7.13, 9.07], [0.57, 7.44, 1.34], [5.26, 4.51, 2.15], [0.05, 8.59, 6.75], [0.34, 4.76, 8.79], [9.15, 7.62, 1.87], [9.13, 9.31, 6.08], [7.47, 8.55, 8.08], [7.22, 2.9, 5.98], [4.68, 11.05, 6.97], [3.83, 7.4, 5.61], [8.45, 10.71, 10.32], [3.95, 3.69, 7.81], [1.45, 3.49, 4.06], [9.58, 3.94, 4.82]], "Y": [[0.18, 5.75, 5.87], [2.63, 6.19, 3.2], [5.58, 4.84, 10.87], [8.6, 6.69, 4.75], [2.22, 3.47, 10.54], [7.64, 0.25, 7.74], [9.49, 3.66, 7.73], [6.01, 5.6, 6.74], [4.48, 3.15, 4.6], [7.01, 8.02, 11.39], [10.35, 4.9, 2.2], [10.3, 8.45, 10.85], [6.17, 9.32, 5.19], [2.5, 1.26, 6.36], [5.03, 1.44, 1.31], [4.36, 1.06, 9.45], [7.8, 2.27, 3.11], [2.73, 6.68, 8.33], [11.4, 10.94, 4.83]]}}, "density": {"method": "The volume that VASP's r²SCAN gave after the learned potential's quench.", "known_error": "Against 31 measured amorphous metals it was 3% high on average, and its root-mean-square error in a change was 9%.", "g_per_cm3": 6.82}}